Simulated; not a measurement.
{"material": "amorphous Al₅₈Sr₄₂ oxynitride with 42% N", "family": "amorphous high-κ oxides", "design": {"base": "Al", "second": "Sr", "second_percent": 42, "third": null, "third_percent": 0, "fourth": null, "fourth_percent": 0, "nitrogen": 42}, "nominal_atomic_percent": {"Al": 28.07, "N": 21.67, "O": 29.93, "Sr": 20.33}, "method": "One cell of this glass, which learned potentials quenched from the melt and DFT then relaxed. One cell's values scatter about the glass's. Springs kept the hot anions from pairing. So fast a quench leaves more disorder than a real glass has, and the composition may really crystallise or unmix. VASP then calculated the cells in r²SCAN+rVV10 at one k-point, without spin. A cell counts as relaxed if no force is over 0.15 eV/Å. A learned potential proposes how the ions follow a strain or a field, and directions in which it slides are pinned. That can leave one cell's modulus a fifth too high. The moduli are Voigt's averages, an upper bound. Neighbours are counted within 1.32 times the cation's usual distance to its three nearest anions, and their means are over the cations. The mean bond length averages each kind of bond's median. The formation energy is from the elements' crystals and molecules, whose runs had their own cutoff and k-meshes, with no correction. The electrons' responses are plain r²SCAN's. The spectrum is of independent electrons on a finer mesh, with the empty bands raised by HSE06's shift. Tauc's line is fitted where α is 30,000 to 200,000 per cm, and no gap is given where it ends well below the cells' lowest transitions. The index is at 633 nm, from ε∞ in a finite field, with that spectrum's dispersion.", "check_against_measurements": {"summary": "Against measurements on dense films and bulk glasses of oxides and oxynitrides, this method's mean error, and its root-mean-square error in a change, were: density 1% low and 5% (45 cases); Young's modulus 18% low and 21% (29 cases); index 1% high and 3% (34 cases); dielectric constant κ 3% low and 37% (76 cases); Tauc gap 13% low and 23% (31 cases, and 1 with no value). Over amorphous materials of all sorts, they were 1% high and 2% for 50 bond lengths, and 1% high and 13% for 53 coordination numbers. No formation energy or thermal conductivity was compared.", "properties": {"density": {"bar": "met", "least_change_taken_as_resolved": "12%"}, "Young's modulus": {"bar": "missed, with an error in a change of 21% (23% among films), against a bar of 11% and 64% for predicting no change", "least_change_taken_as_resolved": "26%"}, "refractive index": {"bar": "missed, with an error in a change of 4.1% among films, against a bar of 3.5% and 19% for predicting no change", "least_change_taken_as_resolved": "7%"}, "dielectric constant κ": {"bar": "missed, with an error in a change of 37% (45% among films), against a bar of 15% and 90% for predicting no change", "least_change_taken_as_resolved": "57%"}, "Tauc gap": {"bar": "missed, with an error in a change of 23%, against a bar of 9% and 39% for predicting no change", "least_change_taken_as_resolved": "26%"}, "mean bond length": {"bar": "missed, with an error in a change of 2.7% among films, against a bar of 2% and 22% for predicting no change", "least_change_taken_as_resolved": "4%"}, "mean coordination number": {"bar": "missed, with an error in a change of 13% (15% among films), against a bar of 10% and 69% for predicting no change", "least_change_taken_as_resolved": "17%"}}}, "atoms_in_the_cell": {"Al": 27, "N": 21, "O": 29, "Sr": 20}, "density_g_per_cm3": 3.824, "youngs_modulus_gpa": 111.375, "mean_coordination": 5.0, "mean_bond_length_angstrom": 2.265, "formation_energy_ev_per_atom": -2.32, "static_dielectric_constant": 11.32, "refractive_index": 1.933, "tauc_gap_ev": 3.297, "bulk_modulus_gpa": 87.319, "shear_modulus_gpa": 43.255, "electronic_dielectric_constant": 3.585, "hse06_gap_between_levels_at_gamma_ev": 2.976, "failures": [], "structure_from_the_learned_potential": {"cubic_cell_side_angstrom": 11.222, "positions_angstrom": {"Al": [[7.956, 1.444, 8.851], [6.308, 10.928, 9.642], [7.335, 4.966, 8.591], [4.066, 5.104, 4.365], [1.421, 6.52, 8.703], [3.242, 2.391, 3.126], [2.438, 7.265, 0.079], [5.411, 3.572, 1.584], [0.039, 5.272, 11.054], [9.5, 10.663, 9.382], [6.099, 3.658, 10.268], [2.086, 0.848, 8.217], [1.552, 6.126, 5.828], [4.843, 1.29, 0.761], [8.023, 5.894, 0.323], [0.868, 9.271, 6.853], [5.567, 1.258, 3.853], [8.558, 7.613, 3.2], [6.02, 9.593, 4.212], [10.709, 0.991, 6.59], [3.079, 8.3, 4.386], [4.045, 9.815, 10.024], [1.389, 9.606, 9.706], [11.093, 7.811, 4.913], [7.035, 6.113, 5.809], [7.175, 8.064, 8.664], [11.034, 1.682, 3.363]], "N": [[4.712, 2.886, 11.162], [3.951, 1.623, 4.635], [1.657, 7.994, 5.59], [4.141, 4.041, 2.853], [1.1, 11.152, 6.877], [6.632, 4.698, 0.702], [11.006, 10.136, 10.327], [5.637, 9.084, 9.203], [8.118, 7.429, 1.388], [6.56, 0.1, 4.815], [5.046, 10.988, 11.022], [8.005, 0.183, 10.309], [11.107, 5.78, 9.277], [2.612, 9.031, 10.962], [9.432, 0.705, 7.915], [4.432, 9.232, 5.165], [7.021, 7.577, 6.891], [6.122, 1.8, 2.167], [7.801, 3.221, 9.385], [7.75, 6.501, 9.653], [5.493, 4.663, 8.817]], "O": [[1.073, 3.94, 0.299], [5.645, 9.119, 2.542], [3.689, 6.681, 1.109], [7.926, 6.25, 4.254], [10.52, 0.682, 4.81], [2.345, 4.927, 4.831], [3.285, 1.183, 1.762], [5.43, 5.264, 5.501], [1.159, 8.34, 8.38], [1.431, 2.423, 3.488], [0.783, 6.794, 0.617], [2.138, 5.626, 7.366], [11.013, 6.093, 5.495], [1.212, 1.961, 9.237], [2.786, 6.413, 9.787], [10.314, 7.924, 3.389], [2.066, 9.119, 3.169], [9.594, 5.032, 0.387], [3.774, 6.771, 3.908], [7.835, 9.085, 3.964], [7.961, 4.9, 6.853], [10.913, 2.786, 6.449], [8.695, 9.073, 8.767], [11.191, 0.365, 2.22], [6.378, 0.79, 8.198], [10.452, 8.824, 6.219], [9.631, 2.648, 3.037], [2.805, 10.61, 8.953], [3.407, 1.92, 7.668]], "Sr": [[5.555, 3.037, 6.992], [8.49, 2.823, 0.861], [2.986, 3.789, 9.557], [3.697, 9.939, 1.763], [1.2, 1.457, 0.369], [5.159, 6.544, 10.39], [8.247, 9.943, 6.403], [8.529, 0.31, 3.408], [4.505, 7.427, 6.988], [10.464, 3.305, 8.723], [4.658, 11.178, 6.625], [7.158, 9.68, 0.87], [9.889, 7.785, 10.524], [1.964, 5.245, 2.289], [1.883, 11.133, 4.428], [9.531, 4.219, 4.897], [0.259, 9.248, 1.661], [9.609, 6.82, 7.492], [5.716, 6.671, 2.465], [2.012, 2.936, 5.991]]}}, "structure_relaxed_by_dft": {"cubic_cell_side_angstrom": 11.204, "positions_angstrom": {"Al": [[7.938, 1.428, 8.841], [6.305, 10.878, 9.636], [7.321, 4.965, 8.576], [4.058, 5.082, 4.36], [1.435, 6.524, 8.678], [3.225, 2.395, 3.116], [2.434, 7.277, 0.083], [5.406, 3.563, 1.573], [0.055, 5.262, 11.025], [9.482, 10.646, 9.369], [6.079, 3.657, 10.241], [2.088, 0.855, 8.212], [1.56, 6.113, 5.804], [4.835, 1.289, 0.756], [8.026, 5.873, 0.308], [0.871, 9.269, 6.834], [5.551, 1.25, 3.843], [8.555, 7.595, 3.193], [6.012, 9.57, 4.205], [10.692, 0.99, 6.587], [3.077, 8.283, 4.383], [4.035, 9.799, 10.013], [1.384, 9.608, 9.685], [11.086, 7.809, 4.901], [7.021, 6.094, 5.802], [7.164, 8.042, 8.659], [11.001, 1.697, 3.356]], "N": [[4.7, 2.883, 11.135], [3.935, 1.61, 4.621], [1.658, 7.988, 5.588], [4.141, 4.035, 2.842], [1.108, 11.15, 6.864], [6.624, 4.693, 0.691], [10.982, 10.124, 10.315], [5.625, 9.042, 9.214], [8.128, 7.408, 1.378], [6.549, 0.1, 4.806], [5.048, 10.96, 11.014], [7.997, 0.183, 10.3], [11.105, 5.762, 9.243], [2.59, 9.044, 10.956], [9.411, 0.694, 7.904], [4.445, 9.193, 5.168], [7.009, 7.55, 6.892], [6.114, 1.794, 2.158], [7.761, 3.208, 9.353], [7.762, 6.485, 9.636], [5.475, 4.691, 8.801]], "O": [[1.094, 3.941, 0.303], [5.644, 9.088, 2.54], [3.687, 6.703, 1.12], [7.915, 6.241, 4.254], [10.508, 0.695, 4.808], [2.341, 4.894, 4.82], [3.271, 1.183, 1.756], [5.432, 5.239, 5.484], [1.16, 8.34, 8.364], [1.417, 2.417, 3.472], [0.78, 6.788, 0.607], [2.17, 5.641, 7.345], [11.004, 6.081, 5.467], [1.199, 1.962, 9.222], [2.794, 6.436, 9.771], [10.301, 7.92, 3.381], [2.054, 9.093, 3.164], [9.59, 4.999, 0.353], [3.756, 6.748, 3.909], [7.821, 9.064, 3.95], [7.949, 4.883, 6.84], [10.881, 2.784, 6.452], [8.675, 9.06, 8.751], [11.116, 0.37, 2.208], [6.377, 0.745, 8.18], [10.437, 8.839, 6.197], [9.587, 2.653, 3.04], [2.807, 10.6, 8.938], [3.407, 1.932, 7.666]], "Sr": [[5.559, 3.022, 6.997], [8.463, 2.792, 0.861], [2.973, 3.803, 9.535], [3.698, 9.92, 1.764], [1.18, 1.465, 0.378], [5.17, 6.551, 10.4], [8.202, 9.939, 6.405], [8.533, 0.299, 3.415], [4.482, 7.372, 7.013], [10.421, 3.307, 8.722], [4.631, 11.157, 6.607], [7.194, 9.686, 0.927], [9.889, 7.764, 10.49], [1.978, 5.268, 2.282], [1.854, 11.121, 4.395], [9.491, 4.204, 4.896], [0.24, 9.238, 1.648], [9.601, 6.819, 7.459], [5.723, 6.644, 2.484], [1.995, 2.917, 5.991]]}}, "run_times": ["melt and quench on the learned potential PET-MAD-S 1.6 (with VASP's single points, to correct its pressure), 6 runs (97 to 104 atoms): 5,522 to 8,898 s each on 4 vCPUs (AMD EPYC).", "r²SCAN+rVV10 relaxation in VASP, 6 runs (97 to 104 atoms): 301 to 898 s each on 16 vCPUs (AMD EPYC).", "r²SCAN response to a field in VASP, 4 runs (97 to 99 atoms): 796 to 1,578 s each on 16 vCPUs (AMD EPYC, Intel Xeon).", "r²SCAN+rVV10 force constants in VASP, 4 runs (97 to 99 atoms): 308 to 564 s each on 16 vCPUs (AMD EPYC, Intel Xeon).", "r²SCAN+rVV10 elastic constants in VASP, 5 runs (97 to 104 atoms): 423 to 1,099 s each on 16 vCPUs (AMD EPYC, Intel Xeon).", "HSE06 levels in VASP, 4 runs (97 to 99 atoms): 163 to 294 s each on 16 vCPUs (AMD EPYC, Intel Xeon).", "r²SCAN optical spectrum in VASP, 4 runs (97 to 99 atoms): 458 to 916 s each on 16 vCPUs (AMD EPYC, Intel Xeon).", "r²SCAN+rVV10 elastic constants in VASP, with no result: 748 s on 16 vCPUs (AMD EPYC)."]}